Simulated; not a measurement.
{"film": "Rh", "face": "Rh(211)", "precursor": "Rh(acac)(cod)", "co_reactants": ["SiH4"], "abbreviations": {"Hacac": "acetylacetone (enol), C5H8O2", "acac": "acetylacetonate, C5H7O2", "cod": "1,5-cyclooctadiene, C8H12"}, "about": "A calculated cycle of thermal atomic layer deposition (ALD), in growth on one face of the film itself, so it says nothing of nucleation on another material. Its values are calculated, and use a measurement only where they say so. The precursor and the process may never have been tried, and volatility wasn't calculated. * marks an adsorbed species, (g) a gas and (s) a solid. Formulas show which atoms are joined, and no multiple bonds.", "caveat": "In rev-vdW-DF2's tests of this slab with Cl, CO and an adatom, a finer k-mesh than the energies' moved an energy of adsorption by up to 0.02 eV (1.3%), a wider cell (where the site was the same) by 0.006 eV (0.4%), and more held layers by 0.03 eV (1.7%), where the percentages are of those energies' mean size. The clean slab has no moment in rev-vdW-DF2, but r²SCAN+rVV10 has a magnetic state that is 2 meV an atom lower, which isn't used.", "series": ["Thermal ALD on Rh(211) with SiH4, in which the metal's precursor changes", "Thermal ALD on Rh(211) from Rh(acac)(cod), in which the co-reactant changes", "Thermal ALD from Rh(acac)(cod) and SiH4, in which the film or its face changes"], "conditions": "Rh(acac)(cod) at 10 Pa for 2 s, then SiH4 at 100 Pa for 10 s, each followed by 5 s in vacuum.", "method": {"slab": "The slab was cut from the crystal at rev-vdW-DF2's lattice (a = 3.811 Å), and is 8.4 Å thick, with its lowest 50% of atoms held. It has (111) terraces three atoms wide, between (100) steps.", "dft": "Plane-wave PAW DFT in our DFT code. Each adsorbed fragment and each step was calculated alone on a slab about 11 to 14 Å wide. Learned potentials proposed poses and paths, and rev-vdW-DF2 gave the structures and the adsorbates' harmonic vibrations. r²SCAN+rVV10, optB88-vdW and RPBE are single points on those. optB88-vdW is close kin to rev-vdW-DF2, so their agreement shows little. RPBE has no dispersion, and can leave a molecule unbound on those structures, which acts as a false barrier to its landing, so its kinetics means little for bulky precursors.", "network": "The steps were listed by rule: the loss of each ligand, the scissions of small fragments, chosen transfers of H and of ligands, and the ways to volatile products. A step outside that list may be faster. A metal complex or silane that any of our cycles doses is taken only in the pose in which it lands, even where a step makes it on the face. Some have a form that is lower by 0.2 to about 2 eV, so such a step can be far too slow. A larger ligand breaks down only by the one or two routes that a rough search with the learned potential PET-MAD found easiest, and takes H in one order. That choice matters: for one Ru precursor, adding other cycles' carbon fragments cut the growth 7 to 600 times, and the precursor's own deposition thousands of times.", "rates": "Harmonic transition-state theory, on the adsorbates' own modes less a saddle's lowest, with those under 50 cm⁻¹ raised to that, and ideal gases with their full entropy. There's no tunnelling, and equivalent paths count once. Diffusion and a molecule's landing in its adsorbed state are assumed to have no barrier. An atom joins or leaves a solid, with no barrier, as a bare adatom. On a flat face a lone one usually lies well above the solid, so the last ligand may leave more easily at a real step or island. A metal atom can also do so with one of the face's O, as at a kink, and in a further run with one halogen. Either can give etching, which may or may not be real. Where DFT's layers of a compound film's own elements, or of Al or Zn, gather into islands, atoms also pass straight between those and the solids, which can speed etching as well as growth, though a step's values are a lone adatom's. Other atoms first have to leave theirs.", "simulation": "Our own mean-field rate equations, with 15 sites a nm² and nothing fitted to measurements, ran from the clean face for up to 100 cycles. Residues can go on building up for thousands, so even a growth that isn't marked as still changing may later fall, or stop. By-products never return, one with a metal, Si or B but no C or H leaves no faster than its vapour pressure in that functional allows (where it isn't also a reactant, and the calculated solids and 100 Pa of O2 can make it up; RPBE's is often many powers of ten above the others', and can give false etching), and the face keeps its structure. In a cycle, residues stay on top and block the face, and a solid that their chemical potentials favour is only noted. The precursor was also run by itself, on the steps that all its cycles on this face share, and once more with its metal's carbides, nitrides, oxides and phosphides free to grow and one atomic layer of the film within reach. Any carbon of its own can also become graphite, with no barrier, in a third such run, and in no other. In those three its own O, and its N except on a nitride, are crowded as its other fragments are. No other solid has a surface of its own, so the model can miss the growth of an oxide that ends a real window. The cycles ended sooner only where they repeated exactly, or were very slow to integrate. Any others are marked as still changing if their deposit varied by over 5% plus 0.005 atoms a nm² in the last 30, unless they swing. A swing's mean can depend on the time steps. Si or B that nothing takes up stays adsorbed, so its dose limits itself by assumption. Bare foreign adatoms that are under 1e-20 a site name no solid, unless the face also holds islands of them, or bare carbon chains.", "crowding": "A fragment's binding weakens as in DFT's layers of it, or of one with the same two or more atoms other than H, and steeply beyond the densest, which a small cell can make too sharp for a large ligand. Any other, and NH3, is raised by the layer's spreading pressure times its van der Waals footprint, and if it's volatile by at most its binding. Any attraction in DFT's layers is left out, unless single atoms gather into islands. A gas with a calculated vapour pressure counts as volatile above 1e-4 Pa, a sharp switch that can itself start or stop the growth. Only this cycle's own layers lend their curves, so another cycle on this face may crowd the same fragment differently. A molecule that may lie on top of the layer takes almost no room, so one that evaporates slowly can pile up past a layer. A metal complex's saddle is raised as its reactants are, and any other by the mean of its two sides. There are no hydrogen bonds between unlike species, so NH3 and H2O are hindered too much. In 5678 of our rev-vdW-DF2 calculations of a fragment or a saddle in a layer of another, made after this rule was chosen, the mean rise was 0.52 eV, and 0.80 eV by this rule, whose mean error was 0.50 eV (77% of the rises' mean size). 40% of those layers were of O, CO, Cl or F, and 75% on pure metals. A full layer can jam, since a step's products need their whole size in it, which can give a false lack of growth. Growth can be very sensitive to those sizes: making one residue 7% smaller cut one cycle's a hundredfold, and giving fragments that differ only in H their own sizes, in place of one, moved some onsets by over 200 K, in several functionals alike. The model also assumes that H crowds only H, that bare metal atoms crowd only each other, that a co-reactant's own O, N, halogen, Si, B, Al or Zn species crowd only each other (but for O beside a halide or oxide precursor), and that all the rest crowd each other. In DFT's layers those groups do crowd each other. The assumption stands in for a real layer's defects and for reactions on top of it, so the groups' amounts can add up to more than a real face holds. One further run has a single group. Where a layer was calculated in two cells, and its lone fragment binds more strongly in the wider one than in the narrower, that gain is left out, as is any smaller repulsion."}, "checks_against_measurements": ["This model missed our pass mark against published processes (70% of each outcome right, and temperatures within 50 K, better than guessing their median and 75% in order). So did an earlier version, whose cases guided its changes. It ran at its own doses, on flat faces, and is fitted to no case, but wasn't built blind to any. Growth counted, self-limited or not, at any temperature that the paper tried, unless one foreign solid stayed favoured. The figures are rev-vdW-DF2's. Its new cases are too few for a pass. Of 6 processes that grew the metal, it grew it in 3, but all of those are just old cases with one more dose. In 6 that grew an oxide or a nitride, it grew no metal, but nothing else either. For 7 precursors, its temperatures of decomposition were a mean 219 K from the published ones (42% of the absolute temperature; +162 K with its sign), or 120 K (23%; +40 K) if their carbon can become graphite, against 85 K for guessing their median. Many of the published ones are only upper bounds, and one is disputed. On the old cases, which are no test of the changes, it grew the metal in 19 of the 24 that did (RPBE in 4, and rev-vdW-DF2 in 2 if every adsorbate crowds every other), and wrongly in 3 of the 11 that didn't. It was off by 78 K (16%; +58 K) in 18 lowest reported temperatures of growth, against 47 K for guessing, and by 267 K (50%; +255 K) in 8 of decomposition, or 126 K (24%; +37 K) with graphite, against 86 K. Temperatures outside 50 to 650 °C count as those ends, and without graphite 9 of the 15 precursors didn't decompose below 650 °C. Most of the processes that grew the metal burn the ligands of Ru, Rh or Ir, and none confirms the model's growth from a chloride, or of a silicide or an aluminide.", "Against the tabulated enthalpies of 26 whole reactions of 12 precursors (halides, carbonyls and RuO₄), for each molecule of precursor, the mean absolute error was 1.57 eV (47% of the mean size) in rev-vdW-DF2, 1.59 (47%) in r²SCAN+rVV10, 1.94 (57%) in optB88-vdW and 1.76 (52%) in RPBE. Every one was too far uphill in every method, so the methods' spread doesn't show this error. VASP repeated three of them in all but RPBE, and was a further 0.05 to 0.36 eV uphill (2% to 13% of the error). In rev-vdW-DF2, 93 differences between them of over 0.3 eV (5.1 on average) were 15% off, and 95% had the right sign. So rev-vdW-DF2 missed our pass mark (0.5 eV and 15%). For 3 that burn two precursors' ligands, the mean absolute error was 5.53 eV (8.9% of the mean size) in rev-vdW-DF2, 4.46 (7.1%) in r²SCAN+rVV10, 5.67 (9.1%) in optB88-vdW and 4.88 (7.8%) in RPBE. So rev-vdW-DF2 missed our pass mark (the same).", "Against 15 barriers of small molecules on Ru, Rh, Ir and NiAl, derived from measurements (three are those of functionals that match molecular beams, one of them RPBE), the mean absolute error was 0.41 eV (46% of the mean size) in rev-vdW-DF2, 0.50 (55%) in r²SCAN+rVV10, 0.35 (39%) in optB88-vdW and 0.16 (18%) in RPBE. On average rev-vdW-DF2 put the 7 from the gas 0.56 eV (77%) too low, the 5 splittings on the surface 0.29 eV (31%) too low and the 3 recombinations 0.28 eV (22%) too high. In rev-vdW-DF2, 29 differences between them of over 0.2 eV (0.87 on average) were 58% off, and 86% had the right sign. So rev-vdW-DF2 missed our pass mark (0.2 eV and 25%, with differences under 50% off and 85% right in sign). RPBE met it. Trends between faces are barely tested. No measured case had a halogen, a precursor or a large ligand, or was on Mo or a silicide.", "Against 9 binding energies of H, O and small molecules on Ru, Rh and Ir, derived from measurements, the mean absolute error was 0.33 eV (29% of the mean size) in rev-vdW-DF2, 0.49 (43%) in r²SCAN+rVV10, 0.33 (29%) in optB88-vdW and 0.29 (25%) in RPBE. In rev-vdW-DF2, all of them were too strong. RPBE's error is mostly that of NH₃ and two alkanes, which it binds too weakly or not at all. In rev-vdW-DF2, 7 differences between them of over 0.2 eV (0.61 on average) were 25% off, and 100% had the right sign. So rev-vdW-DF2 missed our pass mark (0.2 eV and 25%, with differences under 50% off and 85% right in sign). Trends between faces are barely tested. No measured case had a halogen, a precursor or a large ligand, or was on Mo or a compound."], "this_network": {"fragments": 109, "steps": {"with a saddle": 139, "with no saddle on their lowest proposed path": 2, "with an estimated top": 2, "dropped, since a fragment of theirs falls apart by itself": 1}, "layers": 15}, "how_steps_are_given": "Each functional's list is the reaction energy and the barrier (electronic, in eV), and log10 of the rate constant per second at 200, 300 and 400 °C. All are for the bare face, and count from reactants that lie apart, so crowding changes them. A rate is the constant times each reactant's coverage, and a landing's is for one site at its dose's pressure. The bonds and the prefactor are rev-vdW-DF2's, and the prefactor goes with the electronic barrier at 300 °C. The lists of fastest steps rank only scissions, chosen transfers and desorption, and not additions or most other reverse steps, which may be faster.", "cycle": {"simulation": "rev-vdW-DF2's at 400 °C", "outcome": "no growth of Rh, with solid Si favoured", "route": "A closed route for one unit of film, which doesn't run at any useful rate. It's pieced together from the commonest steps in any of that simulation's cycles, with a preference for taking up a co-reactant and for ordinary by-products. On balance this route takes up no SiH4.", "net": {"reaction": "Rh(acac)(cod)(g) → Rh(s) + cod(g) + 4/5 Hacac(g) + 3/10 C2H2(g) + 2/5 CO(g)", "electronic energy, and free energy at 200, 300 and 400 °C with each gas at 1 bar, in eV": {"rev-vdW-DF2": [1.33, -0.09, -0.37, -0.64], "r²SCAN+rVV10": [1.57, 0.15, -0.13, -0.4], "optB88-vdW": [1.35, -0.08, -0.35, -0.62], "RPBE": [0.97, -0.46, -0.73, -1.0]}, "agreement": "The functionals agree on the sign at 300 °C, where they differ by up to 0.60 eV, or 152% of its mean size.", "by_other_methods": {"about": "Enthalpy at 298 K, partly from measurement. The gases and the solid's free atoms are in each method, in Gaussians, with rev-vdW-DF2's vibrations. The atoms condense by their elements' measured enthalpies of sublimation (CRC Handbook, 2000), and a compound forms from its elements in rev-vdW-DF2. It has no spin–orbit coupling, whose lowering of a heavy atom would put deposition further downhill. No rate or simulation uses it. Against the tabulated enthalpies of 12 reductions of gaseous halides and oxides by H₂, the mean absolute error was 0.46 eV (20% of the mean size) in ωB97M-V, 0.55 (23%) in ωB97M(2) and 0.35 (15%) in CCSD(T). So ωB97M-V missed our pass mark (0.5 eV and 15%). On the 26 reactions by which the slabs' methods were checked, the mean absolute error was 0.72 eV (21% of the mean size) in ωB97M-V, 0.85 (25%) in ωB97M(2) and 0.32 (9.4%) in CCSD(T). On the 3 that burn ligands, the mean absolute error was 1.68 eV (2.7% of the mean size) in ωB97M-V, 1.68 (2.7%) in ωB97M(2) and 0.32 (2.1%) in CCSD(T) (on the 1 that gave a value). No scored case had Rh or Ir.", "enthalpy_at_25_°C_eV": {"CCSD(T)": 0.99, "ωB97M-V": 0.58, "ωB97M(2)": 1.17}}}, "doses": [{"dose": "Rh(acac)(cod)", "sum": "Rh(acac)(cod)(g) → Rh(s) + cod(g) + 4/5 Hacac(g) + 3/10 C2H2(g) + 2/5 CO(g)", "steps": [{"step": "Rh(acac)(cod)(g) → Rh(acac)(cod)*", "rev-vdW-DF2": [-3.51, 0.0, 3.7, 3.6, 3.6], "r²SCAN+rVV10": [-4.26, 0.0, 3.7, 3.6, 3.6], "optB88-vdW": [-3.45, 0.0, 3.7, 3.6, 3.6], "RPBE": [-0.16, 0.0, -0.2, -0.6, -0.8]}, {"step": "Rh(acac)(cod)* → Rh(acac)* + cod*", "note": "Its top is the highest of several saddles.", "rev-vdW-DF2": [-0.59, 0.58, 7.3, 8.4, 9.2], "r²SCAN+rVV10": [-0.56, 0.65, 6.5, 7.8, 8.7], "optB88-vdW": [-0.63, 0.45, 8.6, 9.5, 10.2], "RPBE": [-0.93, 0.35, 9.7, 10.4, 10.9], "bonds_at_the_saddle": "Rh–C 2.27 Å", "log10_prefactor": 13.5}, {"step": "cod* → cod(g)", "rev-vdW-DF2": [2.73, 2.73, -10.5, -5.5, -2.0], "r²SCAN+rVV10": [3.17, 3.17, -15.2, -9.4, -5.3], "optB88-vdW": [2.69, 2.69, -10.1, -5.2, -1.7], "RPBE": [0.95, 0.95, 8.3, 10.1, 11.2], "log10_prefactor": 18.5}, {"step": "Rh(acac)* → Rh(CH3C(O)CHC(CH2)O)* + H*", "times": "1/5", "rev-vdW-DF2": [-0.56, 0.42, 9.5, 10.0, 10.4], "r²SCAN+rVV10": [-0.66, 0.42, 9.6, 10.1, 10.5], "optB88-vdW": [-0.5, 0.51, 8.6, 9.3, 9.8], "RPBE": [-0.29, 0.55, 8.2, 9.0, 9.5], "bonds_at_the_saddle": "C–H 1.44 Å", "log10_prefactor": 13.8}, {"step": "Rh(CH3C(O)CHC(CH2)O)* → Rh* + CH3C(O)CHC(CH2)O*", "times": "1/5", "rev-vdW-DF2": [0.36, 1.07, 2.0, 4.0, 5.3], "r²SCAN+rVV10": [0.38, 1.02, 2.5, 4.3, 5.7], "optB88-vdW": [0.37, 1.06, 2.1, 4.0, 5.4], "RPBE": [0.27, 1.01, 2.6, 4.5, 5.8], "bonds_at_the_saddle": "Rh–O 3.00 Å", "log10_prefactor": 13.3}, {"step": "CH3C(O)CHC(CH2)O* → CH2C(O)CHC(CH2)O* + H*", "times": "1/5", "rev-vdW-DF2": [-0.23, 0.53, 8.3, 9.0, 9.6], "r²SCAN+rVV10": [-0.37, 0.48, 8.8, 9.4, 9.9], "optB88-vdW": [-0.19, 0.59, 7.7, 8.5, 9.2], "RPBE": [0.18, 0.84, 5.0, 6.4, 7.3], "bonds_at_the_saddle": "C–H 1.42 Å", "log10_prefactor": 13.7}, {"step": "CH2C(O)CHC(CH2)O* → CH2C(O)CHC(CH)O* + H*", "times": "1/5", "rev-vdW-DF2": [-0.08, 0.58, 8.1, 9.0, 9.6], "r²SCAN+rVV10": [-0.18, 0.55, 8.4, 9.3, 9.8], "optB88-vdW": [0.03, 0.69, 6.9, 8.0, 8.8], "RPBE": [0.11, 0.78, 6.0, 7.3, 8.1], "bonds_at_the_saddle": "C–H 1.61 Å", "log10_prefactor": 14.1}, {"step": "CH2C(O)CHC(CH)O* → CH2C(O)CHC(C)O* + H*", "times": "1/5", "rev-vdW-DF2": [-0.25, 0.59, 8.3, 9.2, 9.8], "r²SCAN+rVV10": [-0.29, 0.62, 8.0, 9.0, 9.6], "optB88-vdW": [-0.18, 0.69, 7.2, 8.3, 9.1], "RPBE": [-0.32, 0.57, 8.6, 9.4, 10.0], "bonds_at_the_saddle": "C–H 1.46 Å", "log10_prefactor": 14.4}, {"step": "CH2C(O)CHC(C)O* → CHC(O)CHC(C)O* + H*", "times": "1/5", "rev-vdW-DF2": [0.17, 0.86, 5.3, 6.6, 7.6], "r²SCAN+rVV10": [0.09, 0.85, 5.4, 6.7, 7.7], "optB88-vdW": [0.29, 0.99, 4.0, 5.6, 6.7], "RPBE": [0.39, 1.09, 2.9, 4.7, 6.0], "bonds_at_the_saddle": "C–H 1.61 Å", "log10_prefactor": 14.2}, {"step": "CHC(O)CHC(C)O* → CC(O)CHC(C)O* + H*", "times": "1/5", "rev-vdW-DF2": [-0.59, 0.54, 9.0, 9.8, 10.4], "r²SCAN+rVV10": [-0.66, 0.52, 9.1, 9.9, 10.4], "optB88-vdW": [-0.49, 0.62, 8.1, 9.0, 9.7], "RPBE": [-0.63, 0.51, 9.3, 10.0, 10.6], "bonds_at_the_saddle": "C–H 1.53 Å", "log10_prefactor": 14.5}, {"step": "CC(O)CHC(C)O* → CHC(C)O* + CCO*", "times": "1/5", "rev-vdW-DF2": [0.15, 1.38, 0.2, 2.7, 4.5], "r²SCAN+rVV10": [0.2, 1.6, -2.2, 0.8, 2.8], "optB88-vdW": [0.11, 1.29, 1.1, 3.5, 5.1], "RPBE": [-0.28, 1.0, 4.3, 6.1, 7.3], "bonds_at_the_saddle": "C–C 1.95 Å", "log10_prefactor": 14.8}, {"step": "CHC(C)O* → CCO* + CH*", "times": "1/5", "rev-vdW-DF2": [-0.44, 0.91, 4.3, 5.9, 7.1], "r²SCAN+rVV10": [-0.55, 0.96, 3.8, 5.5, 6.7], "optB88-vdW": [-0.31, 1.03, 3.0, 4.9, 6.2], "RPBE": [-0.28, 1.11, 2.2, 4.2, 5.6], "bonds_at_the_saddle": "C–C 1.88 Å", "log10_prefactor": 13.9}, {"step": "CCO* → CO* + C*", "times": "2/5", "rev-vdW-DF2": [-0.96, 0.45, 8.7, 9.5, 10.1], "r²SCAN+rVV10": [-1.08, 0.47, 8.5, 9.4, 10.0], "optB88-vdW": [-0.93, 0.45, 8.7, 9.5, 10.1], "RPBE": [-1.0, 0.44, 8.8, 9.6, 10.2], "bonds_at_the_saddle": "C–C 1.90 Å", "log10_prefactor": 13.5}, {"step": "CO* → CO(g)", "times": "2/5", "rev-vdW-DF2": [2.17, 2.17, -6.7, -2.8, -0.1], "r²SCAN+rVV10": [2.37, 2.37, -8.8, -4.5, -1.6], "optB88-vdW": [2.11, 2.11, -6.1, -2.3, 0.3], "RPBE": [1.76, 1.76, -2.3, 0.9, 3.0], "log10_prefactor": 16.3}, {"step": "CH* → C* + H*", "times": "1/5", "rev-vdW-DF2": [-0.16, 0.72, 6.8, 7.9, 8.7], "r²SCAN+rVV10": [-0.24, 0.72, 6.8, 7.9, 8.7], "optB88-vdW": [-0.09, 0.81, 5.8, 7.1, 8.0], "RPBE": [-0.11, 0.77, 6.2, 7.5, 8.3], "bonds_at_the_saddle": "C–H 1.37 Å", "log10_prefactor": 14.2}, {"step": "Rh(acac)* + H* → Rh* + Hacac*", "times": "4/5", "note": "Its top is the highest of several saddles.", "rev-vdW-DF2": [0.27, 1.02, 2.9, 4.7, 6.0], "r²SCAN+rVV10": [0.37, 1.16, 1.5, 3.6, 5.0], "optB88-vdW": [0.28, 1.07, 2.5, 4.4, 5.7], "RPBE": [0.16, 1.08, 2.3, 4.2, 5.5], "bonds_at_the_saddle": "Rh–O 2.01 Å, O–H 1.53 Å", "log10_prefactor": 13.7}, {"step": "Hacac* → Hacac(g)", "times": "4/5", "rev-vdW-DF2": [2.0, 2.0, -2.4, 1.2, 3.7], "r²SCAN+rVV10": [2.43, 2.43, -6.9, -2.5, 0.5], "optB88-vdW": [2.03, 2.03, -2.6, 1.1, 3.6], "RPBE": [0.49, 0.49, 13.0, 13.1, 13.1], "log10_prefactor": 18.9}, {"step": "2 C* → C2*", "times": "3/10", "rev-vdW-DF2": [0.57, 2.02, -8.1, -4.4, -1.8], "r²SCAN+rVV10": [0.72, 2.25, -10.6, -6.4, -3.5], "optB88-vdW": [0.42, 1.91, -7.0, -3.4, -1.0], "RPBE": [0.5, 1.9, -6.9, -3.4, -0.9], "bonds_at_the_saddle": "C–C 1.93 Å", "log10_prefactor": 13.3}, {"step": "C2* + H* → CHC*", "times": "3/10", "rev-vdW-DF2": [-0.39, 0.66, 6.0, 7.2, 8.1], "r²SCAN+rVV10": [-0.32, 0.73, 5.3, 6.6, 7.6], "optB88-vdW": [-0.44, 0.67, 5.9, 7.2, 8.0], "RPBE": [-0.48, 0.65, 6.1, 7.3, 8.2], "bonds_at_the_saddle": "C–H 1.56 Å", "log10_prefactor": 13.1}, {"step": "CHC* + H* → C2H2*", "times": "3/10", "rev-vdW-DF2": [0.43, 0.64, 6.3, 7.5, 8.3], "r²SCAN+rVV10": [0.5, 0.68, 5.8, 7.1, 8.0], "optB88-vdW": [0.37, 0.65, 6.1, 7.3, 8.2], "RPBE": [0.44, 0.64, 6.2, 7.4, 8.3], "bonds_at_the_saddle": "C–H 1.55 Å", "log10_prefactor": 13.1}, {"step": "C2H2* → C2H2(g)", "times": "3/10", "rev-vdW-DF2": [3.15, 3.15, -16.0, -10.2, -6.2], "r²SCAN+rVV10": [3.5, 3.5, -19.7, -13.3, -8.8], "optB88-vdW": [2.98, 2.98, -14.2, -8.7, -4.9], "RPBE": [2.25, 2.25, -6.4, -2.3, 0.5], "log10_prefactor": 17.5}, {"step": "Rh* → Rh(s)", "reaction_energy_eV": {"rev-vdW-DF2": -0.4, "r²SCAN+rVV10": -0.39, "optB88-vdW": -0.38, "RPBE": -0.34}}]}]}, "competing_reactions": {"fastest_steps_of_each_reactant_and_ligand": {"Rh(acac)(cod)*": [{"step": "Rh(acac)(cod)* → Rh(cyclo[CCH2CH2CHCHCH2CH2CH])(acac)* + H*", "rev-vdW-DF2": [-0.44, 0.27, 11.4, 11.8, 12.0], "r²SCAN+rVV10": [-0.45, 0.3, 11.1, 11.5, 11.8], "optB88-vdW": [-0.32, 0.26, 11.4, 11.8, 12.1], "RPBE": [-0.3, 0.28, 11.3, 11.7, 12.0], "bonds_at_the_saddle": "C–H 1.59 Å", "log10_prefactor": 14.1}, {"step": "Rh(acac)(cod)* → Rh(cyclo[CH2CH2CHCHCH2CHCHCH])(acac)* + H*", "rev-vdW-DF2": [-0.77, 0.4, 10.0, 10.5, 10.9], "r²SCAN+rVV10": [-0.81, 0.38, 10.2, 10.7, 11.1], "optB88-vdW": [-0.8, 0.51, 8.9, 9.6, 10.2], "RPBE": [-0.84, 0.5, 8.9, 9.7, 10.2], "bonds_at_the_saddle": "C–H 1.46 Å", "log10_prefactor": 14.1}, {"step": "Rh(acac)(cod)* → Rh(cod)* + acac*", "rev-vdW-DF2": [-0.76, 0.23, 9.9, 10.3, 10.6], "r²SCAN+rVV10": [-0.7, 0.29, 9.2, 9.7, 10.1], "optB88-vdW": [-0.8, 0.22, 10.0, 10.4, 10.7], "RPBE": [-1.26, 0.25, 9.7, 10.1, 10.5], "bonds_at_the_saddle": "Rh–O 3.16 Å", "log10_prefactor": 12.3}, {"step": "Rh(acac)(cod)* → Rh(acac)(cod)(g)", "rev-vdW-DF2": [3.51, 3.51, -18.9, -12.2, -7.6], "r²SCAN+rVV10": [4.26, 4.26, -26.8, -18.8, -13.2], "optB88-vdW": [3.45, 3.45, -18.3, -11.7, -7.2], "RPBE": [0.16, 0.16, 13.0, 13.1, 13.1], "log10_prefactor": 18.6}], "acac*": [{"step": "acac* → CH3C(O)CHC(CH2)O* + H*", "rev-vdW-DF2": [-0.22, 0.56, 7.7, 8.5, 9.0], "r²SCAN+rVV10": [-0.31, 0.52, 8.1, 8.8, 9.3], "optB88-vdW": [-0.15, 0.68, 6.4, 7.4, 8.2], "RPBE": [0.04, 0.82, 4.9, 6.2, 7.1], "bonds_at_the_saddle": "C–H 1.45 Å", "log10_prefactor": 13.4}], "cod*": [{"step": "cod* → cyclo[CH2CH2CHCHCH2CHCHCH]* + H*", "rev-vdW-DF2": [-0.4, 0.34, 10.2, 10.6, 10.9], "r²SCAN+rVV10": [-0.5, 0.29, 10.7, 11.0, 11.2], "optB88-vdW": [-0.35, 0.43, 9.2, 9.8, 10.2], "RPBE": [-0.14, 0.59, 7.5, 8.4, 9.0], "bonds_at_the_saddle": "C–H 1.37 Å", "log10_prefactor": 13.6}, {"step": "cod* → cyclo[CCH2CH2CHCHCH2CH2CH]* + H*", "rev-vdW-DF2": [-0.22, 0.4, 9.7, 10.2, 10.6], "r²SCAN+rVV10": [-0.31, 0.39, 9.8, 10.3, 10.6], "optB88-vdW": [-0.05, 0.56, 8.0, 8.8, 9.4], "RPBE": [0.02, 0.67, 6.9, 7.8, 8.5], "bonds_at_the_saddle": "C–H 1.57 Å", "log10_prefactor": 13.8}, {"step": "cod* → cod(g)", "values": "as above"}]}, "the_precursor_alone": {"about": "One dose and purge of the precursor on the clean face at 400 °C, in rev-vdW-DF2's simulation.", "gases_given_off_less_taken_up_per_nm2": {"H2(g)": 12, "CO(g)": 2.9, "Rh(acac)(cod)(g)": -1.4}, "left_on_each_nm2": {"CCHCC*": 2.7, "CCHC*": 1.1, "C*": 0.86, "C2*": 0.26, "CCHCHC*": 0.12}, "one_of_its_routes": "Rh(acac)(cod)(g) → Rh(s) + 2 CCHCC* + 2 CO(g) + 17/2 H2(g) + 3 C*", "steps": [{"step": "Rh(acac)(cod)(g) → Rh(acac)(cod)*", "values": "as above"}, {"step": "Rh(acac)(cod)* → Rh(cyclo[CCH2CH2CHCHCH2CH2CH])(acac)* + H*", "values": "as above"}, {"step": "Rh(cyclo[CCH2CH2CHCHCH2CH2CH])(acac)* → Rh(acac)* + cyclo[CCH2CH2CHCHCH2CH2CH]*", "rev-vdW-DF2": [-0.37, 0.07, 11.8, 11.9, 12.0], "r²SCAN+rVV10": [-0.42, 0.08, 11.7, 11.9, 12.0], "optB88-vdW": [-0.36, 0.06, 11.9, 12.1, 12.1], "RPBE": [-0.62, 0.04, 12.2, 12.3, 12.3], "bonds_at_the_saddle": "Rh–C 2.47 Å", "log10_prefactor": 12.6}, {"step": "cyclo[CCH2CH2CHCHCH2CH2CH]* → cyclo[CCH2CH2CHCHCHCH2CH]* + H*", "rev-vdW-DF2": [-0.31, 0.43, 9.3, 10.0, 10.4], "r²SCAN+rVV10": [-0.32, 0.47, 9.0, 9.7, 10.2], "optB88-vdW": [-0.29, 0.49, 8.8, 9.5, 10.0], "RPBE": [-0.15, 0.58, 7.8, 8.7, 9.3], "bonds_at_the_saddle": "C–H 1.46 Å", "log10_prefactor": 13.8}, {"step": "cyclo[CCH2CH2CHCHCHCH2CH]* → cyclo[CCCH2CH2CHCHCHCH2]* + H*", "rev-vdW-DF2": [-0.58, 0.37, 10.1, 10.6, 11.0], "r²SCAN+rVV10": [-0.76, 0.28, 11.1, 11.4, 11.7], "optB88-vdW": [-0.51, 0.46, 9.1, 9.8, 10.3], "RPBE": [-0.33, 0.65, 7.1, 8.2, 8.9], "bonds_at_the_saddle": "C–H 1.50 Å", "log10_prefactor": 13.9}, {"step": "cyclo[CCCH2CH2CHCHCHCH2]* → cyclo[CCCH2CH2CCHCHCH2]* + H*", "rev-vdW-DF2": [0.28, 0.83, 6.3, 7.5, 8.3], "r²SCAN+rVV10": [0.26, 0.84, 6.2, 7.5, 8.3], "optB88-vdW": [0.42, 0.99, 4.6, 6.1, 7.2], "RPBE": [0.66, 1.23, 2.1, 4.0, 5.4], "bonds_at_the_saddle": "C–H 1.62 Å", "log10_prefactor": 14.8}, {"step": "cyclo[CCCH2CH2CCHCHCH2]* → cyclo[CCCH2CHCCHCHCH2]* + H*", "rev-vdW-DF2": [-0.13, 0.61, 7.7, 8.7, 9.3], "r²SCAN+rVV10": [-0.19, 0.63, 7.5, 8.5, 9.2], "optB88-vdW": [-0.06, 0.69, 6.9, 8.0, 8.8], "RPBE": [-0.01, 0.71, 6.7, 7.8, 8.6], "bonds_at_the_saddle": "C–H 1.59 Å", "log10_prefactor": 14.1}, {"step": "Rh(acac)* → Rh(CH3C(O)CHC(CH2)O)* + H*", "values": "as above"}, {"step": "Rh(CH3C(O)CHC(CH2)O)* → Rh* + CH3C(O)CHC(CH2)O*", "values": "as above"}, {"step": "cyclo[CCCH2CHCCHCHCH2]* → cyclo[CCCH2CHCCCHCH2]* + H*", "rev-vdW-DF2": [-0.33, 0.27, 10.9, 11.3, 11.6], "r²SCAN+rVV10": [-0.38, 0.26, 11.0, 11.4, 11.6], "optB88-vdW": [-0.3, 0.31, 10.5, 11.0, 11.3], "RPBE": [-0.32, 0.29, 10.7, 11.1, 11.4], "bonds_at_the_saddle": "C–H 1.58 Å", "log10_prefactor": 13.7}, {"step": "cyclo[CCCH2CHCCCHCH2]* → CCHCH2CCCH2CHC*", "rev-vdW-DF2": [-0.37, 0.92, 4.0, 5.6, 6.8], "r²SCAN+rVV10": [-0.47, 0.91, 4.1, 5.7, 6.9], "optB88-vdW": [-0.29, 0.95, 3.6, 5.4, 6.6], "RPBE": [-0.28, 0.92, 3.9, 5.6, 6.8], "bonds_at_the_saddle": "C–C 1.94 Å", "log10_prefactor": 13.7}, {"step": "CH3C(O)CHC(CH2)O* → CH2C(O)CHC(CH2)O* + H*", "values": "as above"}, {"step": "CH2C(O)CHC(CH2)O* → CH2C(O)CHC(CH)O* + H*", "values": "as above"}, {"step": "CCHCH2CCCH2CHC* → CCHCH2CCCHCHC* + H*", "rev-vdW-DF2": [-0.51, 0.56, 8.4, 9.3, 9.9], "r²SCAN+rVV10": [-0.62, 0.53, 8.8, 9.6, 10.1], "optB88-vdW": [-0.47, 0.63, 7.6, 8.6, 9.3], "RPBE": [-0.52, 0.56, 8.4, 9.3, 9.9], "bonds_at_the_saddle": "C–H 1.52 Å", "log10_prefactor": 14.2}, {"step": "CH2C(O)CHC(CH)O* → CH2C(O)CHC(C)O* + H*", "values": "as above"}, {"step": "CCHCH2CCCHCHC* → CCH2CHC* + CCHCHC*", "rev-vdW-DF2": [-0.07, 1.6, -3.7, -0.7, 1.4], "r²SCAN+rVV10": [-0.24, 1.55, -3.2, -0.3, 1.7], "optB88-vdW": [0.0, 1.69, -4.6, -1.5, 0.7], "RPBE": [-0.09, 1.65, -4.2, -1.1, 1.0], "bonds_at_the_saddle": "C–C 1.97 Å", "log10_prefactor": 13.4}, {"step": "CH2C(O)CHC(C)O* → CHC(O)CHC(C)O* + H*", "values": "as above"}, {"step": "CHC(O)CHC(C)O* → CC(O)CHC(C)O* + H*", "values": "as above"}, {"step": "CC(O)CHC(C)O* → CHC(C)O* + CCO*", "values": "as above"}, {"step": "CCH2CHC* → CCHCHC* + H*", "rev-vdW-DF2": [-0.33, 0.63, 8.0, 8.9, 9.6], "r²SCAN+rVV10": [-0.41, 0.62, 8.1, 9.0, 9.6], "optB88-vdW": [-0.25, 0.74, 6.9, 8.0, 8.7], "RPBE": [-0.19, 0.75, 6.7, 7.8, 8.6], "bonds_at_the_saddle": "C–H 1.41 Å", "log10_prefactor": 14.4}, {"step": "CHC(C)O* → CCO* + CH*", "values": "as above"}, {"step": "CCHCHC* → CCHCC* + H*", "times": "2", "rev-vdW-DF2": [0.57, 1.16, 3.1, 5.0, 6.3], "r²SCAN+rVV10": [0.58, 1.22, 2.5, 4.5, 5.9], "optB88-vdW": [0.7, 1.3, 1.6, 3.7, 5.2], "RPBE": [0.71, 1.31, 1.5, 3.6, 5.2], "bonds_at_the_saddle": "C–H 1.64 Å", "log10_prefactor": 15.2}, {"step": "CCO* → CO* + C*", "times": "2", "values": "as above"}, {"step": "CO* → CO(g)", "times": "2", "values": "as above"}, {"step": "CH* → C* + H*", "values": "as above"}, {"step": "2 H* → H2*, with no saddle by assumption", "times": "17/2", "note": "Many starts of H2* fell apart as they relaxed on the learned potential PET-MAD, so the simulation lets it split and rejoin with no saddle, beside any path that has one. DFT didn't test that.", "reaction_energy_eV": {"rev-vdW-DF2": 0.54, "r²SCAN+rVV10": 0.6, "optB88-vdW": 0.52, "RPBE": 0.48}}, {"step": "H2* → H2(g)", "times": "17/2", "rev-vdW-DF2": [0.59, 0.59, 8.3, 9.3, 10.0], "r²SCAN+rVV10": [0.75, 0.75, 6.5, 7.8, 8.7], "optB88-vdW": [0.52, 0.52, 9.0, 9.8, 10.4], "RPBE": [0.38, 0.38, 10.5, 11.1, 11.5], "log10_prefactor": 14.4}, {"step": "Rh* → Rh(s)", "values": "as above"}]}, "by_thermodynamics": {"about": "Each reactant's most favourable overall reaction by itself or with the film, whatever its rate, among the calculated solids and this network's gases, by rev-vdW-DF2's free energy at 300 °C.", "Rh(acac)(cod)": {"reaction": "Rh(acac)(cod)(g) → Rh(s) + 29/4 C(s) + CO2(g) + 19/4 CH4(g)", "electronic energy, and free energy at 200, 300 and 400 °C with each gas at 1 bar, in eV": {"rev-vdW-DF2": [-4.42, -7.87, -8.51, -9.13], "r²SCAN+rVV10": [-4.42, -7.87, -8.51, -9.14], "optB88-vdW": [-4.48, -7.93, -8.57, -9.19], "RPBE": [-4.36, -7.81, -8.45, -9.07]}, "agreement": "The functionals agree on the sign at 300 °C, where they differ by up to 0.12 eV, or 1% of its mean size."}, "SiH4": {"reaction": "2 Rh(s) + SiH4(g) → Rh2Si(s) + 2 H2(g)", "electronic energy, and free energy at 200, 300 and 400 °C with each gas at 1 bar, in eV": {"rev-vdW-DF2": [-2.31, -2.84, -2.94, -3.04], "r²SCAN+rVV10": [-2.44, -2.97, -3.07, -3.17], "optB88-vdW": [-2.1, -2.63, -2.73, -2.83], "RPBE": [-2.12, -2.65, -2.75, -2.85]}, "agreement": "The functionals agree on the sign at 300 °C, where they differ by up to 0.34 eV, or 12% of its mean size."}}, "decomposition_in_the_gas": {"method": "Single points in Gaussian bases in our DFT code, on PBE0-D3(BJ) structures, for the single steps that a search with the learned potential OrbMol-v2 found likeliest. Saddles have transition-state theory's rates, and bonds that break without one a ceiling, from rejoining at every collision. The rates are for 10 Pa of the vapour in 100 Pa of N2, and are forward ones alone, so less is lost where the products rejoin. Surfaces, chains and routes of several steps aren't counted, and can be far faster. Against 5 measured rates of silanes' and aluminium alkyls' eliminations at high pressure, the rates were off by a mean factor of 18.1 in ωB97M-V, 19.8 in PBE0-D3(BJ) and 86.0 in r²SCAN-D4. As free-energy barriers, in ωB97M-V, 8 differences between them of over 0.2 eV (0.68 on average) were 29% off, and 100% had the right sign. So ωB97M-V missed our pass mark (tenfold, with differences under 50% off and 85% right in sign). No transition metal's rate was checked, nor the slowing at low pressure. These rates aren't in the simulation.", "Rh(acac)(cod)": {"fastest_at_400_°C": "Rh(acac)(cod) → Rh(CH3)(cod) + CH3C(O)CHCO", "doubts": ["A cyclic diene can pass its hydrogens to the metal and on to another ligand, or lose them as H2, in several steps, which the total lacks."], "log10 of a ceiling on the calculated channels' forward rate per second at 200, 300 and 400 °C": {"ωB97M-V": [-12.1, -6.2, -2.0], "PBE0-D3(BJ)": [-12.2, -6.2, -2.1], "r²SCAN-D4": [-12.0, -6.1, -1.9], "ωB97M(2)": [-13.1, -7.0, -2.7], "CCSD(T)": [-12.6, -6.6, -2.4]}}, "SiH4": {"fastest_at_400_°C": "SiH4 → SiH2 + H2", "doubts": ["This molecule is one of the check's. At 837 °C and high pressure, ωB97M-V's rate for single molecules is 7.4 times too slow."], "log10 of the calculated channels' forward rate per second at 200, 300 and 400 °C": {"ωB97M-V": [-13.9, -9.4, -6.3], "PBE0-D3(BJ)": [-14.8, -10.2, -6.9], "r²SCAN-D4": [-15.2, -10.5, -7.2], "ωB97M(2)": [-14.9, -10.2, -7.0], "CCSD(T)": [-14.4, -9.8, -6.7]}}}}, "simulated_growth": {"about": "Simulated every 25 °C. Growth is the metal's atoms a nm² in the last cycle, and counts from 0.15. It's unlimited, as in chemical vapour deposition, if it's over 30 or if a dose of the precursor by itself still deposits over a quarter as much after 200 to 1,900 s of it, on the shared steps, which lack any traps or routes that this cycle's add. That deposit may then still be changing, by tenfold or more. What one reactant deposits otherwise is named at about that share, and etching is a net loss of the metal. Such rates assume an endless supply of gas. Self-limited growth needn't be saturated, since the cycle may clear the residues that stop a reactant by itself. A window is where growth is self-limited, the metal's share of the deposit is within 9 at.% of the film's, the precursor doesn't go on depositing with its residues, and no foreign solid is named. One is named only if it's favoured at the end of every dose (in unlimited growth, of the precursor's), among the elements and the incomplete set of compounds, nearly all binary, that were calculated. The face also has to hold over one atom a nm² of each of its foreign elements, even if only in whole ligands, so a solid may be favoured within a window too. Of several, the one that gains most for each of its atoms is named, though another may be more stable. All four functionals put every checked deposition from a halide, a carbonyl or RuO4 too far uphill, by about half of its enthalpy's mean size, so a lack of growth, or etching, may be false even where they agree.", "doubt": "In the model all sites are alike, and each fragment and top has the best place that was found, so on this face every site can act as the step's edge, and the terraces have no paths of their own. As the precursor lands, a ligand already lets go of much of its hold on the metal, so its binding includes that, and its first barriers aren't those of the whole molecule. Whether a search finds such a form is partly chance, and can make similar precursors' binding differ by over 2 eV. The precursor's carbon has no sink in the model's main runs, so any that stays shuts the face, and limits the growth by assumption. A lack of deposition by the precursor alone, or a window's upper end, is therefore no sign that it's stable. In the other limit, if its carbon can also become graphite with no barrier, which may be too easy, the precursor alone first goes on depositing at 275 °C in rev-vdW-DF2. Only bare C atoms and chains become graphite, so any other fragments can jam the face, and delay that by over 100 K. Near or below the simulated amounts of C* and Si*, DFT's layers rebuild the face or react, so their saturation is unsure, and a real face may go on reacting.", "rev-vdW-DF2": {"outcomes": {"50 to 650 °C": "no growth of Rh, with solid Si favoured"}, "°C": [100, 150, 200, 250, 300, 350, 400], "Rh in a cycle": [0, 0, 0, 0, 0, 0, 0], "Rh from the precursor alone, with no sink for its carbon": [0, 0, 0, 0, 0, 0, 0], "Rh from the precursor alone, if its residues can form solids, and its carbon graphite, with no barrier": [0, 0, 0, 0, 3.1, 3.8, 12], "C left in broken ligands by its first dose": [18, 17, 17, 17, 16, 16, 16], "at_400_°C_where_the_cycles_give_no_growth": {"left_on_each_nm2": {"Si*": 24, "CCHCC*": 3.1, "C*": 0.94, "CCHC*": 0.58}}}, "r²SCAN+rVV10": {"outcomes": {"50 to 650 °C": "no growth of Rh, with solid Si favoured"}, "°C": [100, 150, 200, 250, 300, 350, 400], "Rh in a cycle": [0, 0, 0, 0, 0, 0, 0], "Rh from the precursor alone, with no sink for its carbon": [0, 0, 0, 0, 0, 0, 0], "Rh from the precursor alone, if its residues can form solids, and its carbon graphite, with no barrier": [0, 0.012, 0, 0, 0, 2.5, 5.1], "C left in broken ligands by its first dose": [18, 18, 16, 16, 16, 16, 16], "at_400_°C_where_the_cycles_give_no_growth": {"left_on_each_nm2": {"Si*": 24, "CCHCC*": 2.8, "CCHC*": 1.1, "CCHCHC*": 0.46}}}, "optB88-vdW": {"outcomes": {"50 to 650 °C": "no growth of Rh, with solid Si favoured"}, "°C": [100, 150, 200, 250, 300, 350, 400], "Rh in a cycle": [0, 0, 0, 0, 0, 0, 0], "Rh from the precursor alone, with no sink for its carbon": [0, 0, 0, 0, 0, 0, 0], "Rh from the precursor alone, if its residues can form solids, and its carbon graphite, with no barrier": [0, 0, 0, 0.66, 2.9, 4.4, 6.0], "C left in broken ligands by its first dose": [18, 18, 18, 17, 17, 17, 16], "at_400_°C_where_the_cycles_give_no_growth": {"left_on_each_nm2": {"Si*": 24, "CCHCC*": 2.5, "CCHC*": 1.3, "C*": 0.73}}}, "RPBE": {"outcomes": {"50 to 75 °C": "no growth of Rh, with solid RhSi favoured", "100 to 250 °C": "no growth of Rh, with solid Rh3Si4 favoured", "275 to 650 °C": "no growth of Rh, with solid Si favoured"}, "°C": [100, 150, 200, 250, 300, 350, 400], "Rh in a cycle": [0, 0, 0, 0, 0, 0, 0], "Rh from the precursor alone, with no sink for its carbon": [0, 0, 0, 0, 0, 0, 0], "Rh from the precursor alone, if its residues can form solids, and its carbon graphite, with no barrier": [0, 0.0066, 0.0087, 0.011, 0.015, 0.019, 0.024], "C left in broken ligands by its first dose": [3.1, 1.9, 1.6, 1.1, 1.1, 1.1, 1.1], "at_400_°C_where_the_cycles_give_no_growth": {"left_on_each_nm2": {"Si*": 24, "C*": 2.0, "C2*": 1.5, "Rh*": 0.079}, "most_limiting_step": "The face is still slowly filling with C, of which the doses remove less than they bring."}}, "rev-vdW-DF2, if every adsorbate crowds every other": {"50 to 175 °C": "no growth of Rh, with solid C favoured", "200 °C": "no growth of Rh, with solid RhSi favoured", "225 to 425 °C": "no growth of Rh, with solid C favoured", "450 to 650 °C": "no growth of Rh, with solid RhSi favoured"}}, "one_simulated_cycle": {"about": "Cycle 100 of rev-vdW-DF2's simulation at 400 °C, on each nm². Only the largest amounts are given.", "doses": [{"dose": "Rh(acac)(cod)", "gases_given_off_less_taken_up": {}, "left_after_its_purge": {"Si*": 24, "CCHCC*": 3.1, "C*": 0.94, "CCHC*": 0.58, "C2*": 0.46}}, {"dose": "SiH4", "gases_given_off_less_taken_up": {}, "left_after_its_purge": {"Si*": 24, "CCHCC*": 3.1, "C*": 0.94, "CCHC*": 0.58, "C2*": 0.46}}]}, "simulated_window_up_to_400_°C": {"rev-vdW-DF2": "none", "r²SCAN+rVV10": "none", "optB88-vdW": "none", "RPBE": "none", "agreement": "No functional has one.", "rev-vdW-DF2, if every adsorbate crowds every other": "none"}}